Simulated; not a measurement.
{"formula": "C19H15NO4", "space_group": "P-1", "property": "Bader charges", "method": {"name": "r²SCAN+rVV10, with Bader's analysis of the density", "program": "our DFT code", "known_error": "In our tests on over 100 crystals, our DFT code's and VASP's mean charges of an element differed by 0.01 e in the median, and by about 0.3 e at most, in perchlorates, where our DFT code's match a calculation with all the electrons."}, "notes": ["Sites are numbered by element in the order of the structure's list, and are given only where an element's atoms differ by 0.05 e or more.", "A Bader charge is not an oxidation state: in a salt it's usually smaller, and in an alloy it also counts how the atoms share the space.", "Our own script averages the atoms' charges, and gives any maximum of the density on a bond between two like atoms of a non-metal or metalloid to those atoms.", "The remaining notes are on the crystal's structure and ground state.", "In a crystal of molecules, the gap in r²SCAN+rVV10 was typically 35 to 45% narrower than by G₀W₀ in our tests."], "values": {"mean_charges_e": {"C": 0.26, "H": 0.08, "O": -1.2, "N": -1.27}, "charges_of_unlike_sites_e": {"C1": 1.04, "C2": -0.09, "C3": 0.0, "C4": -0.04, "C5": -0.05, "C6": 0.0, "C7": 0.43, "C8": -0.04, "C9": 0.35, "C10": -0.03, "C11": 0.0, "C12": 1.45, "C13": -0.02, "C14": 1.59, "C15": 0.41, "C16": -0.05, "C17": 0.0, "C18": -0.03, "C19": -0.03, "H1": 0.09, "H2": 0.04, "H3": 0.09, "H4": 0.09, "H5": 0.08, "H6": 0.09, "H7": 0.07, "H8": 0.11, "H9": 0.09, "H10": 0.05, "H11": 0.08, "H12": 0.04, "H13": 0.11, "H14": 0.06, "H15": 0.06, "O1": -1.2, "O2": -1.25, "O3": -1.24, "O4": -1.11}, "mean_basin_volumes_Å3": {"C": 9.2, "H": 6.0, "O": 17.2, "N": 11.2}}, "structure": {"cell": {"a": 6.584, "b": 7.966, "c": 13.502, "alpha": 90.63, "beta": 94.99, "gamma": 97.36}, "sites": [["C", "2i", 0.0099, 0.0729, 0.2927], ["C", "2i", 0.0829, 0.0744, 0.7741], ["C", "2i", 0.1263, 0.6111, 0.0946], ["C", "2i", 0.1917, 0.5263, 0.1779], ["C", "2i", 0.2154, 0.1611, 0.2692], ["C", "2i", 0.2444, 0.6725, 0.4847], ["C", "2i", 0.2522, 0.7899, 0.9452], ["C", "2i", 0.2727, 0.6892, 0.0367], ["C", "2i", 0.2969, 0.3146, 0.3369], ["C", "2i", 0.3158, 0.7624, 0.4046], ["C", "2i", 0.3395, 0.1812, 0.5117], ["C", "2i", 0.3533, 0.5614, 0.6572], ["C", "2i", 0.3848, 0.6553, 0.5657], ["C", "2i", 0.4031, 0.2225, 0.0099], ["C", "2i", 0.4017, 0.5146, 0.2041], ["C", "2i", 0.4109, 0.2733, 0.4324], ["C", "2i", 0.451, 0.4059, 0.8548], ["C", "2i", 0.4791, 0.1651, 0.5934], ["C", "2i", 0.4792, 0.6813, 0.0631], ["H", "2i", 0.0351, 0.3806, 0.9243], ["H", "2i", 0.0067, 0.9068, 0.1635], ["H", "2i", 0.0998, 0.1896, 0.7305], ["H", "2i", 0.0769, 0.4722, 0.2252], ["H", "2i", 0.0847, 0.6186, 0.4839], ["H", "2i", 0.1695, 0.3836, 0.3527], ["H", "2i", 0.1716, 0.7167, 0.8812], ["H", "2i", 0.1792, 0.9034, 0.9558], ["H", "2i", 0.1811, 0.1239, 0.511], ["H", "2i", 0.2382, 0.0537, 0.8022], ["H", "2i", 0.1988, 0.1974, 0.191], ["H", "2i", 0.2112, 0.775, 0.3394], ["H", "2i", 0.2897, 0.4106, 0.8351], ["H", "2i", 0.326, 0.0691, 0.2709], ["H", "2i", 0.4255, 0.0936, 0.656], ["O", "2i", 0.0795, 0.8803, 0.639], ["O", "2i", 0.1936, 0.4838, 0.6823], ["O", "2i", 0.2192, 0.1947, 0.0156], ["O", "2i", 0.462, 0.8407, 0.9226], ["N", "2i", 0.4547, 0.4253, 0.2889]], "relaxed_in": "r²SCAN+rVV10", "starting_structure": "a measured one from the Crystallography Open Database"}, "ground_state": {"method": "r²SCAN+rVV10", "program": "our DFT code", "energy_above_hull_meV_per_atom": 194, "magnetic_order": "none"}, "notes_on_the_results": {"notes": ["The remaining notes are on the crystal's structure and ground state.", "Its volume ends 6% smaller than in the measured structure from which it began. The calculation leaves out thermal and zero-point expansion."]}, "run_times": {"this_property": ["Our DFT code, r²SCAN+rVV10 single point with Bader charges (78 atoms, 60 k-points): 43 s on 16 vCPUs (AMD EPYC)."]}}